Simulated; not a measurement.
{"formula": "C18H16N14O2Zn", "space_group": "P-1", "property": "Bader charges", "method": {"name": "r²SCAN+rVV10, with Bader's analysis of the density", "program": "our DFT code", "known_error": "In our tests on over 100 crystals, our DFT code's and VASP's mean charges of an element differed by 0.01 e in the median, and by about 0.3 e at most, in perchlorates, where our DFT code's match a calculation with all the electrons."}, "notes": ["Sites are numbered by element in the order of the structure's list, and are given only where an element's atoms differ by 0.05 e or more.", "A Bader charge is not an oxidation state: in a salt it's usually smaller, and in an alloy it also counts how the atoms share the space.", "Our own script averages the atoms' charges, and gives any maximum of the density on a bond between two like atoms of a non-metal or metalloid to those atoms.", "The remaining notes are on the crystal's structure and ground state.", "The gap in r²SCAN+rVV10 is typically 20 to 30% too narrow, by our tests."], "values": {"mean_charges_e": {"Zn": 1.39, "C": 0.39, "O": -1.27, "N": -0.69, "H": 0.24}, "charges_of_unlike_sites_e": {"C1": 1.09, "C2": 1.08, "C3": 0.0, "C4": 0.31, "C5": -0.01, "C6": 0.0, "C7": 1.0, "C8": 0.01, "C9": -0.01, "N1": -1.31, "N2": -0.74, "N3": -0.12, "N4": -0.95, "N5": -0.78, "N6": -0.2, "N7": -0.77, "H1": 0.15, "H2": 0.19, "H3": 0.06, "H4": 0.63, "H5": 0.62, "H6": 0.1, "H7": 0.11, "H8": 0.09}, "mean_basin_volumes_Å3": {"Zn": 9.2, "C": 9.4, "O": 17.0, "N": 12.6, "H": 4.7}}, "structure": {"cell": {"a": 7.271, "b": 7.581, "c": 9.31, "alpha": 99.72, "beta": 96.35, "gamma": 110.29}, "sites": [["Zn", "1a", 0, 0, 0], ["C", "2i", 0.0747, 0.0737, 0.3362], ["C", "2i", 0.1166, 0.3416, 0.2793], ["C", "2i", 0.2577, 0.7154, 0.5052], ["C", "2i", 0.2728, 0.5456, 0.5329], ["C", "2i", 0.3587, 0.8871, 0.6087], ["C", "2i", 0.3827, 0.5451, 0.6649], ["C", "2i", 0.4041, 0.9262, 0.158], ["C", "2i", 0.4768, 0.8906, 0.7395], ["C", "2i", 0.484, 0.7177, 0.767], ["O", "2i", 0.1919, 0.2392, 0.9229], ["N", "2i", 0.0501, 0.1545, 0.2196], ["N", "2i", 0.1529, 0.199, 0.4633], ["N", "2i", 0.1701, 0.7025, 0.9981], ["N", "2i", 0.1792, 0.3705, 0.4255], ["N", "2i", 0.2347, 0.8898, 0.0629], ["N", "2i", 0.294, 0.6295, 0.0501], ["N", "2i", 0.4437, 0.7656, 0.1512], ["H", "2i", 0.0289, 0.9203, 0.3255], ["H", "2i", 0.1234, 0.4528, 0.2194], ["H", "2i", 0.1677, 0.7136, 0.4037], ["H", "2i", 0.2249, 0.3763, 0.9699], ["H", "2i", 0.3115, 0.2332, 0.8857], ["H", "2i", 0.3486, 1.0198, 0.5872], ["H", "2i", 0.3917, 0.4118, 0.6857], ["H", "2i", 0.4284, 0.2814, 0.131]], "relaxed_in": "r²SCAN+rVV10", "starting_structure": "a measured one from the Crystallography Open Database"}, "ground_state": {"method": "r²SCAN+rVV10", "program": "our DFT code", "energy_above_hull_meV_per_atom": 235, "magnetic_order": "none"}, "run_times": {"this_property": ["Our DFT code, r²SCAN+rVV10 single point with Bader charges (51 atoms, 100 k-points): 40 s on 16 vCPUs (AMD EPYC)."]}}